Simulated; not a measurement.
{"formula": "B4C", "space_group": "Cm", "property": "sound speeds, the Debye temperature, and rough estimates of the thermal conductivity", "method": {"name": "Christoffel's equation for sound, starting from the crystal as relaxed in r²SCAN+D3", "program": "dft", "run_in": "r²SCAN+D3", "by_quantity": ["Debye temperature, longitudinal speed of sound, transverse speed of sound: r²SCAN+D3, from the elastic constants"], "in_general": "The elastic constants, from strained cells in the ground state's own method, give the speeds and the Debye temperature. Cahill's model gives the conductivity of a glass, and Slack's formula a rough one for the crystal, with no scattering calculated and the anharmonicity guessed from Poisson's ratio. In our test on 51 measured crystals, with r²SCAN's elastic constants, Slack's was typically off by a factor of 2.6, either way. The ground state's own program gives the stresses. Our own scripts fit the elastic constants to them, and apply the published formulas.", "caveats": ["Real boron carbide has mostly B₁₁C icosahedra and C–B–C chains, and is rhombohedral because the C takes different places in different icosahedra. In this ordered monoclinic model it always takes the same."]}, "values": {"longitudinal_sound_speed_of_a_polycrystal_in_km/s": 14.42, "shear_sound_speed_of_a_polycrystal_in_km/s": 9.13, "Debye_mean_of_the_sound_speeds_in_km/s": 10.01, "highest_sound_speed_in_any_direction_in_km/s": 15.37, "lowest_sound_speed_in_any_direction_in_km/s": 8.09, "acoustic_impedance_of_a_polycrystal_in_MRayl": 37.0, "Debye_temperature_from_the_elastic_constants_in_K": 1546, "least_lattice_thermal_conductivity_at_300_K_by_Cahill's_model_in_W/(m_K)": 1.86, "lattice_thermal_conductivity_at_300_K_by_Slack's_formula_in_W/(m_K)": 106.7}, "structure": {"cell": {"a": 8.728, "b": 5.579, "c": 5.03, "beta": 118.77}, "sites": [["B", "2a", 0, 0, 0], ["B", "2a", 0.1851, 0, 0.6569], ["B", "2a", 0.3833, 0, 0.6312], ["B", "2a", 0.6939, 0, 0.8082], ["B", "4b", 0.0247, 0.1625, 0.3242], ["B", "4b", 0.1327, 0.2568, 0.1185], ["B", "4b", 0.2508, 0.2544, 0.5142], ["B", "4b", 0.3566, 0.161, 0.3039], ["C", "2a", 0.1965, 0, 0.9944], ["C", "2a", 0.5726, 0, 0.9233], ["C", "2a", 0.8179, 0, 0.7008]], "relaxed_in": "r²SCAN+D3", "starting_structure": "a calculated one from the Materials Project"}, "notes_on_the_results": {"notes": ["Sound, from the elastic constants by the DFT code's r²SCAN+D3: in a polycrystal 14.42 km/s lengthwise and 9.13 in shear, from a bulk modulus of 248 GPa, a shear modulus of 214 GPa and a density of 2.56 g/cm³. Its acoustic impedance is 37.0 MRayl.", "The three waves' speeds in km/s are 14.38, 8.89 and 8.81 along a; 14.96, 9.80 and 8.15 along b; 14.22, 10.00 and 8.42 along c. Over all directions they range from 8.09 to 15.37.", "Debye temperature: 1546 K, from a mean speed of 10.01 km/s, which is over the single crystal's directions and weights the slowest waves most.", "Cahill's model gives 1.86 W/(m K) at 300 K for the conductivity that its lattice would have as a glass, which is roughly the least that it could have.", "Slack's formula gives 110 W/(m K) at 300 K, for 15 atoms in the primitive cell and a Grüneisen parameter of 1.16, which is only guessed from Poisson's ratio, 0.17. No scattering of phonons was calculated."]}, "run_times": {"this_calculation": ["r²SCAN+D3 relaxation in a fixed cell for the elastic constants, 9 runs (15 atoms, 180 k-points): from 10 s (5 steps) to 1.7 min (6 steps) on 16 vCPUs, summing to 4.3 min."]}}